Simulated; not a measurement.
{"formula": "BaZnF4", "space_group": "Cmc2_1", "property": "surface energy and band edges", "of": {"face": "(1 1 0)", "termination": "F, with Zn at 0.24 Å beneath it as cut"}, "method": {"name": "r²SCAN on a slab, with HSE06 for the band edges that are marked so", "program": "dft", "known_error": "In our tests on ten faces, ionisation energies were on average 0.4 eV off in HSE06 and 0.8 in r²SCAN, and up to 1.1 and 1.7 too low (MgO), and seven faces' affinities 0.3 and 0.4 eV off on average, and up to 0.9 and 1.2; the surface energy is untested."}, "notes": ["The cut breaks 13.7 Ba–F (2.64 to 2.83 Å) and 9.1 Zn–F (1.97 to 2.11 Å) bonds per nm², for the two new faces together.", "The slab is bare and stoichiometric. A learned potential (PET-OMat) chose its cut and starting positions, from which r²SCAN relaxed it, with its middle held. A reconstruction may have been missed.", "The remaining notes are on the crystal's structure and ground state.", "The gap of a halide in r²SCAN is typically 25 to 35% too narrow, by our tests."], "caution": "Some of these results are doubtful; see the notes after them.", "values": {"surface_energy_J_per_m2": 0.56, "ionisation_energy_eV": 7.52, "electron_affinity_eV": 2.08, "ionisation_energy_hse06_eV": 8.82, "electron_affinity_hse06_eV": 1.68, "gap_at_face_eV": 5.44, "tensile_surface_stress_averaged_over_directions_N_per_m": 0.9, "outer_atoms_move_out_from_slab_middle_A": {"F": 0.3}}, "structure": {"cell": {"a": 4.212, "b": 14.497, "c": 5.823}, "sites": [["Ba", "4a", 0, 0.1463, 0], ["Zn", "4a", 0, 0.4122, 0.0375], ["F", "4a", 0, 0.0777, 0.5483], ["F", "4a", 0, 0.3012, 0.2394], ["F", "4a", 0, 0.3312, 0.767], ["F", "4a", 0, 0.4718, 0.3615]], "relaxed_in": "r²SCAN", "starting_structure": "a measured one from the Crystallography Open Database", "slab": {"atoms": 60, "thickness_A": 20.2, "surface_cell": {"a": 5.82, "b": 7.55, "gamma": 90.0}}}, "ground_state": {"method": "r²SCAN", "program": "dft", "energy_above_hull_meV_per_atom": 2, "magnetic_order": "none"}, "notes_on_the_results": {"notes": ["Relaxing moves F atoms by up to 2.3 Å, so the values are of a face that has rearranged, and may no longer end as it was cut.", "Another cut of this face gives 0.6 J/m²."]}, "run_times": {"this_property": ["The learned potential PET-OMat, first guess at the structure, which DFT may not use (12 atoms): 10 s on 4 vCPUs (AMD EPYC).", "The learned potential PET-OMat, screening and relaxations of candidate slabs, 3 runs (at most 128 atoms): from 48 s (1 face) to 7.8 min (13 faces) on 16 vCPUs (AMD EPYC), summing to 9.7 min.", "r²SCAN relaxation in a fixed cell, 8 runs (cell with vacuum): from 14 s (24 atoms, 12 k-points, 7 steps) to 98 s (96 atoms, 6 k-points, 6 steps) on 16 vCPUs (AMD EPYC), summing to 5.2 min.", "r²SCAN single point, 9 runs: from 12 s (12 atoms, 72 k-points) to 62 s (36 atoms, 20 k-points, cell with vacuum) on 4 vCPUs (AMD EPYC), summing to 4.3 min.", "r²SCAN single point, 6 runs (cell with vacuum): from 17 s (36 atoms, 12 k-points) to 62 s (96 atoms, 8 k-points) on 16 vCPUs (AMD EPYC), summing to 3.5 min.", "r²SCAN single point with band energies, 4 runs (cell with vacuum): from 67 s (36 atoms, 20 k-points, bands at 33 k-points) to 3.4 min (96 atoms, 8 k-points, bands at 18 k-points) on 16 vCPUs (AMD EPYC), summing to 8.4 min.", "r²SCAN single point with band energies, 2 runs (12 atoms, bands at 1 k-point): 9 s (36 k-points) and 12 s (48 k-points) on 4 vCPUs (AMD EPYC).", "HSE06 single point with band energies (12 atoms, 36 k-points, bands at 3 k-points): 14 s on 16 vCPUs (AMD EPYC).", "HSE06 single point, 4 runs (cell with vacuum): from 2.3 min (24 atoms, 9 k-points) to 14 min (60 atoms, 3 k-points) on 16 vCPUs (AMD EPYC), summing to 33 min.", "Together these used 16 vCPU-hours.", "These runs were for 4 cuts of its faces together."]}}